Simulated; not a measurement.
{"formula": "Mg3WN3", "space_group": "Cmcm", "property": "lattice thermal conductivity", "of": {"temperature_K": 300}, "method": {"name": "the phonons' Boltzmann equation with three-phonon, four-phonon and isotope scattering but none by electrons, and wave-like tunnelling between branches, on forces from r²SCAN", "program": "The DFT code, phono3py 4.13 and FourPhonon 1.3, with our own scripts for the force constants", "known_error": "In our test of r²SCAN near 300 K on 44 crystals that are bonded in three dimensions, it lay typically 13% above single crystals' measured values and 50% above polycrystals', and one in ten was off by a factor of 2. None of those was a metal or a magnet, or held hydrogen."}, "notes": ["The crystal is taken as perfectly ordered, and any mixing of its elements on one kind of site, as in a solid solution, would usually lower the conductivity, and greatly if their masses differ widely.", "The conductivity is a mean over directions, for the perfect lattice as it is at 0 K, whether or not that survives to this temperature.", "The force constants were fitted to the forces in 100 randomly displaced supercells, without the long-range forces of Born charges, which need a gap.", "In r²SCAN the crystal has no gap, or one of under 0.1 eV. Heat that electrons carry, which is most of a good metal's, is left out, and so is their scattering of phonons. In our test, InAs, InSb and black phosphorus, whose calculated gaps are under 0.1 eV, came within 13% of their measured conductivities. Cu, TiC and θ-TaN came within 15% of the lattice's part in published calculations that have that scattering, but W was 4 times as high. Al was about 2 to 3.5 times as high as published even without it. TiN, HfN, TaC and NbC, which were checked for their high values, were 4 to 9 times as high as published lattice parts.", "The strongest bonds set the cubic forces' share, which says little of a loosely held atom.", "The carriers' medians are weighted by the heat that each mode carries, and that of the free path needn't be the product of the other two. These medians follow whichever modes still carry the heat, so more scattering can raise them.", "Branches are counted from the lowest at each wavevector.", "The phonons' mesh has 550 wavevectors, and a listed mode's share of the heat is that of all its equivalent wavevectors together. The modes nearest Γ also stand for the longer waves that the mesh misses, so their shares, and those of the lowest frequencies, depend on the mesh.", "Tunnelling between branches is in the conductivity, and is left out of the shares of the heat and of the medians.", "The grains' walls are taken to scatter every phonon. The values by axis within one grain have the bulk crystal's tunnelling.", "The heat capacity and the diffusivity too are the vibrations' alone.", "The supercells' electrons are smeared by 0.2 eV, which weakens any anomaly that comes from the Fermi surface.", "Wavevectors q are in the reciprocal axes of the conventional cell.", "The values leave out spin–orbit coupling."], "caution": "The crystal's structure or ground state is in some doubt; see the notes after the results.", "values": {"conductivity_W_per_m_K": 11, "conductivity_by_axis_W_per_m_K": {"a": 11, "b": 12, "c": 11}, "isotopically_pure_conductivity_W_per_m_K": 12, "conductivity_in_100_nm_grains_W_per_m_K": 6.2, "conductivity_by_axis_within_one_100_nm_grain_W_per_m_K": {"a": 6.1, "b": 6.3, "c": 6.2}, "frequency_below_which_heat_is_carried_in_100_nm_grains_cm-1": {"50%": 96, "90%": 320}, "percent_of_heat_by_the_lowest_three_branches_in_100_nm_grains": 64, "lattice_thermal_diffusivity_mm2_per_s": 4.1, "isochoric_heat_capacity_MJ_per_m3_K": 2.72, "heat_carriers": {"median_free_path_nm": 72, "median_speed_km_per_s": 3.5, "median_lifetime_ps": 18, "percent_of_heat_capacity_that_carries_half_the_heat": 0.57}, "frequency_below_which_heat_is_carried_cm-1": {"50%": 72, "90%": 230}, "percent_of_heat_by_frequency_cm-1": {"0 to 50": 32, "50 to 100": 40, "100 to 150": 13, "150 to 200": 2, "200 to 250": 3, "250 to 300": 3, "300 to 350": 2, "over 350": 4}, "percent_of_heat_by_branch": {"1": 26, "2": 37, "3": 17, "4": 3, "5": 3, "6": 1, "7 to 42": 14}, "modes_that_carry_the_most_heat": [{"branch": 2, "at": "q = (0, 0, 1/11)", "equivalent_wavevectors": 2, "frequency_cm-1": 28, "speed_km_per_s": 4.0, "lifetime_ps": 230, "percent_of_heat": 5.0}, {"branch": 1, "at": "q = (1/5, 0, 0)", "equivalent_wavevectors": 2, "frequency_cm-1": 31, "speed_km_per_s": 3.8, "lifetime_ps": 170, "percent_of_heat": 4.0}, {"branch": 2, "at": "q = (0, 1/5, 1/11)", "equivalent_wavevectors": 4, "frequency_cm-1": 47, "speed_km_per_s": 4.5, "lifetime_ps": 69, "percent_of_heat": 3.7}, {"branch": 2, "at": "q = (0, 1/5, 0)", "equivalent_wavevectors": 2, "frequency_cm-1": 38, "speed_km_per_s": 4.8, "lifetime_ps": 94, "percent_of_heat": 3.6}, {"branch": 2, "at": "q = (1/5, 0, 0)", "equivalent_wavevectors": 2, "frequency_cm-1": 39, "speed_km_per_s": 4.7, "lifetime_ps": 84, "percent_of_heat": 3.2}, {"branch": 1, "at": "q = (0, 0, 1/11)", "equivalent_wavevectors": 2, "frequency_cm-1": 25, "speed_km_per_s": 3.6, "lifetime_ps": 160, "percent_of_heat": 2.8}, {"branch": 2, "at": "q = (1/5, 0, 1/11)", "equivalent_wavevectors": 4, "frequency_cm-1": 45, "speed_km_per_s": 4.3, "lifetime_ps": 54, "percent_of_heat": 2.7}, {"branch": 3, "at": "q = (0, 1/5, 1/11)", "equivalent_wavevectors": 4, "frequency_cm-1": 60, "speed_km_per_s": 4.9, "lifetime_ps": 28, "percent_of_heat": 1.8}], "heat_capacity_weighted_anharmonic_linewidth_percent_of_frequency": 1.2, "cubic_forces_at_classical_thermal_displacements_percent_of_harmonic": 16, "four_phonon_percent_of_heat_carrying_phonons_scattering": 5, "tunnelling_percent_of_conductivity": 3}, "structure": {"cell": {"a": 8.422, "b": 8.61, "c": 4.433}, "sites": [["Mg", "4c", 0, 0.1101, 0.25], ["Mg", "8g", 0.2496, 0.3731, 0.25], ["W", "4c", 0, 0.6295, 0.25], ["N", "4c", 0, 0.8576, 0.25], ["N", "8g", 0.2314, 0.6203, 0.25]], "relaxed_in": "r²SCAN", "starting_structure": "a guess, made by putting other elements into a known structure and scaling its cell"}, "ground_state": {"method": "r²SCAN", "program": "dft", "energy_above_hull_meV_per_atom": 189, "magnetic_order": "none"}, "notes_on_the_results": {"notes": ["The conductivity would be 5% higher without four-phonon scattering, and unchanged in the relaxation-time approximation.", "Our own correction for the longest sound waves, which phono3py's mesh samples poorly, gives 16% of the conductivity.", "Tunnelling isn't calculated again for the mean values without four-phonon scattering, with one isotope of each element and in grains, but is held at 0.35 W/(m K).", "By the fitted force constants, the lowest optical mode at Γ is 106 cm⁻¹, moving the atoms mostly along b, with 93% of its kinetic energy on W; and the lowest mode of the waves that double the cell, at q = (1/2, 1/2, 0), is 85 cm⁻¹, moving the atoms mostly along c, with 91% of its kinetic energy on W.", "A separate calculation of its harmonic spectrum, by frozen waves, found no imaginary mode at its own wavevectors.", "The remaining notes are on the crystal's structure and ground state.", "The crystal's relaxation moved far from the starting structure.", "The ground state's bands, in r²SCAN, touch or overlap only slightly, and that functional can close a real gap."]}, "run_times": {"this_property": ["Drawing of randomly displaced supercells: 2 s on 4 vCPUs (AMD EPYC).", "r²SCAN single point, 104 runs: from 15 s (42 atoms, 48 k-points) to 83 s (70 atoms, 4×4×4 k-mesh) on 16 vCPUs (AMD EPYC), summing to 54 min.", "phono3py and FourPhonon, phonon Boltzmann transport with three-phonon scattering and randomly sampled four-phonon processes, after a fit of force constants to given forces (14 atoms, 550 three-phonon q-points): 3.2 min on 16 vCPUs (Intel Xeon).", "Together these used 15 vCPU-hours."]}}